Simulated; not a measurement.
{"formula": "Na2PaNpTe4", "space_group": "P2/m", "property": "relaxed structure and formation energy", "method": {"name": "r²SCAN+rVV10", "program": "dft", "known_error": "On compounds of Pa to Cm in our tests, with or without rVV10, it missed over 50 measured formation enthalpies by 0.07 to 0.08 eV per atom and 147 volumes by 2.2% on average."}, "notes": ["A learned potential took the relaxation's first steps, and DFT finished it. No distortion of lower symmetry was looked for, except any that an order of spins or orbitals brings, so the crystal may be unstable against one.", "The values with spin–orbit coupling rest on a further run, with no atom moved and the spins started along c. All the others leave it out. With Pa to Cm we haven't tested the coupling's effect on the formation energy against measurement, and it can differ much between functionals and between programs.", "The hull is built from a list of measured and predicted phases of these elements, in the same method. Most of those were relaxed by a learned potential and then loosely by DFT, which in a few left the potential's cell as it was.", "In our tests the cohesive energies of Th to Cm missed by up to 1 eV per atom.", "The states at the Fermi level are averaged over about 0.1 eV.", "A label such as Na1 counts that element's sites, in the structure's order.", "The formation energy is relative to bcc Na, tetragonal Pa, α-Np and trigonal Te.", "Our list of phases has no other structure of this formula, so none was compared.", "Few compounds of Pa have been made, so a missing competing phase is likelier than usual.", "A partly filled 5f shell has several states in r²SCAN, and a calculation can end in one that is up to 0.1 eV per atom above the lowest, with another gap and another ranking of the magnetic orders. In our tests, r²SCAN's volumes for metals with moments on uranium, plutonium or americium ran from 6% too small to 15% too large.", "The moments on protactinium and neptunium are the spins alone, without the orbital moment, which opposes the spin and is usually as large or larger. The real moments on protactinium and neptunium, and their order, may be quite different, and in many such metals they vanish.", "Protactinium and neptunium have no stable isotopes, so this crystal is radioactive.", "r²SCAN+rVV10 can give a metal moments that are too large, or that the real one lacks, and can choose the wrong order."], "caution": "Some of these results are doubtful; see the notes after them.", "structure": {"cell": {"a": 7.737, "b": 4.39, "c": 7.941, "beta": 108.29}, "sites": [["Na", "1a", 0, 0, 0], ["Na", "1e", 0.5, 0.5, 0], ["Pa", "1f", 0, 0.5, 0.5], ["Np", "1g", 0.5, 0, 0.5], ["Te", "2m", 0.2466, 0, 0.7433], ["Te", "2n", 0.2489, 0.5, 0.2565]], "relaxed_in": "r²SCAN+rVV10", "before_relaxation": {"source": "a calculated one from the Alexandria database", "space_group": "P2/m", "cell": {"a": 7.618, "b": 4.387, "c": 8.098, "beta": 108.11}, "sites": [["Na", "1a", 0, 0, 0], ["Na", "1e", 0.5, 0.5, 0], ["Pa", "1f", 0, 0.5, 0.5], ["Np", "1g", 0.5, 0, 0.5], ["Te", "2m", 0.2434, 0, 0.7385], ["Te", "2n", 0.2508, 0.5, 0.2624]]}}, "values": {"formation_energy_eV_per_atom": -1.199, "energy_above_hull_meV_per_atom": 11, "cohesive_energy_eV_per_atom": 4.21, "band_gap_eV": 0.0, "states_at_fermi_level_per_eV_per_atom": 0.29, "unenhanced_sommerfeld_coefficient_mJ_per_K2_per_mol_of_atoms": 0.68, "density_g_per_cm3": 6.64, "volume_Å3_per_atom": 32.01, "magnetic_order": "antiferromagnetic", "kind_of_order_is_decided_in_this_method": false, "net_moment_μB_per_formula_unit": 0.0, "formation_energy_with_spin_orbit_eV_per_atom": -1.165, "band_gap_with_spin_orbit_eV": 0.0, "states_at_fermi_level_with_spin_orbit_per_eV_per_atom": 0.35, "dimensions_of_bonding": 3, "is_polar": false, "nearest_neighbours_Å": {"Pa–Te": 3.13, "Np–Te": 3.16, "Na–Te": 3.2}, "neighbours": {"Na1": "6 Te at 3.20 Å [NaTe₆ octahedron, angles 87 to 93°]", "Na2": "6 Te (4 at 3.21 and 2 at 3.23 Å) [NaTe₆ octahedron, angles 86 to 94°]", "Pa": "6 Te (2 at 3.13 and 4 at 3.14 Å) [PaTe₆ octahedron]", "Np": "6 Te at 3.16 Å [NpTe₆ octahedron]", "Te1": "2 Pa at 3.14 Å, 1 Np at 3.16 Å and 3 Na (1 at 3.20 and 2 at 3.21 Å)", "Te2": "1 Pa at 3.13 Å, 2 Np at 3.16 Å and 3 Na (2 at 3.20 and 1 at 3.23 Å)"}, "lowest_mixture_of_other_formulas": [{"formula": "NaNpTe2", "space_group": "R-3m", "share_of_atoms": 0.5, "formation_energy_eV_per_atom": -1.338, "structure_is_from": "Alexandria"}, {"formula": "Na2PaTe3", "space_group": "C2/m", "share_of_atoms": 0.375, "formation_energy_eV_per_atom": -1.164, "structure_is_from": "Alexandria"}, {"formula": "Pa7Te12", "space_group": "P-6", "share_of_atoms": 0.092, "formation_energy_eV_per_atom": -1.039, "structure_is_by_analogy": true}, {"formula": "Pa7Te", "space_group": "Fm-3m", "share_of_atoms": 0.033, "formation_energy_eV_per_atom": -0.245, "structure_is_from": "Alexandria"}], "energy_above_that_mixture_meV_per_atom": 11}, "notes_on_the_results": {"notes": ["Through its 6 Te, Na1 shares edges with 6 Na, 4 Pa and 2 Np, and corners with 6 Np. Through its 6 Te, Na2 shares edges with 6 Na, 2 Pa and 4 Np, and corners with 6 Pa. Through its 6 Te, Pa shares edges with 6 Na, 2 Pa and 4 Np, and corners with 6 Na. Through its 6 Te, Np shares edges with 6 Na, 4 Pa and 2 Np, and corners with 6 Na.", "The magnetic order is undecided, since the lowest states are too close to rank with confidence.", "It has no gap, as the valence and conduction bands overlap, by at least 0.32 eV. DFT can miss strong correlation in the 5f bands of protactinium and neptunium, so the real states at the Fermi level may be quite different.", "With spin–orbit coupling it has no gap, as the valence and conduction bands overlap by at least 0.42 eV. Without it there is none, as they overlap by at least 0.32 eV. The two overlaps come from different k-points, so a change in them needn't all be the coupling's."]}, "run_times": {"relaxation_and_ground_state": ["The learned potential PET-OMat, first guess at the structure, which DFT may not use (8 atoms): 7 s on 4 vCPUs (AMD EPYC).", "r²SCAN+rVV10 single point (8 atoms, 36 k-points, spin-polarised): 1.8 min on 4 vCPUs (Intel Xeon).", "r²SCAN+rVV10 single point, 19 runs (spin-polarised): from 40 s (8 atoms, 168 k-points, light settings) to 6.2 min (16 atoms, 196 k-points) on 16 vCPUs (Intel Xeon), summing to 44 min.", "r²SCAN+rVV10 relaxation (8 atoms, 144 k-points, spin-polarised, 6 steps): 3.5 min on 16 vCPUs (Intel Xeon).", "r²SCAN+rVV10 single point with band energies, 3 runs (16 atoms, 196 k-points, spin-polarised): from 5.4 min (bands at 25 k-points) to 11 min (bands at 146 k-points) on 16 vCPUs (Intel Xeon), summing to 26 min.", "r²SCAN+rVV10 single point with density of states (16 atoms, 40 k-points, 320-point k-mesh for the density of states, spin-polarised): 5.7 min on 16 vCPUs (Intel Xeon).", "r²SCAN+rVV10+SOC single point with density of states (16 atoms, 40 k-points, 320-point k-mesh for the density of states): 32 min on 16 vCPUs (Intel Xeon).", "r²SCAN+rVV10+SOC single point with band energies (16 atoms, 40 k-points, bands at 13 k-points): 19 min on 16 vCPUs (Intel Xeon).", "Together these used 35 vCPU-hours."]}}